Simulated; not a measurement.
{"material": "amorphous Si₆₁B₂₆Zr₁₃ oxide", "family": "silicate glasses and oxynitrides", "design": {"base": "Si", "second": "Zr", "second_percent": 13, "third": "B", "third_percent": 26, "fourth": null, "fourth_percent": 0, "nitrogen": 0}, "nominal_atomic_percent": {"B": 9.06, "O": 65.16, "Si": 21.25, "Zr": 4.53}, "method": "One cell of this glass, which learned potentials quenched from the melt and DFT then relaxed. One cell's values scatter about the glass's. Springs kept the hot anions from pairing. So fast a quench leaves more disorder than a real glass has, and the composition may really crystallise or unmix. VASP then calculated the cells in r²SCAN+rVV10 at one k-point, without spin. A cell counts as relaxed if no force is over 0.15 eV/Å. A learned potential proposes how the ions follow a strain or a field, and directions in which it slides are pinned. That can leave one cell's modulus a fifth too high. The moduli are Voigt's averages, an upper bound. Neighbours are counted within 1.32 times the cation's usual distance to its three nearest anions, and their means are over the cations. The mean bond length averages each kind of bond's median. The formation energy is from the elements' crystals and molecules, whose runs had their own cutoff and k-meshes, with no correction. The electrons' responses are plain r²SCAN's. The spectrum is of independent electrons on a finer mesh, with the empty bands raised by HSE06's shift. Tauc's line is fitted where α is 30,000 to 200,000 per cm, and no gap is given where it ends well below the cells' lowest transitions. The index is at 633 nm, from ε∞ in a finite field, with that spectrum's dispersion.", "check_against_measurements": {"summary": "Against measurements on dense films and bulk glasses of oxides and oxynitrides, this method's mean error, and its root-mean-square error in a change, were: density 1% low and 5% (45 cases); Young's modulus 18% low and 21% (29 cases); index 1% high and 3% (34 cases); dielectric constant κ 3% low and 37% (76 cases); Tauc gap 13% low and 23% (31 cases, and 1 with no value). Over amorphous materials of all sorts, they were 1% high and 2% for 50 bond lengths, and 1% high and 13% for 53 coordination numbers. No formation energy or thermal conductivity was compared.", "properties": {"density": {"bar": "met", "least_change_taken_as_resolved": "12%"}, "Young's modulus": {"bar": "missed, with an error in a change of 21% (23% among films), against a bar of 11% and 64% for predicting no change", "least_change_taken_as_resolved": "26%"}, "refractive index": {"bar": "missed, with an error in a change of 4.1% among films, against a bar of 3.5% and 19% for predicting no change", "least_change_taken_as_resolved": "7%"}, "dielectric constant κ": {"bar": "missed, with an error in a change of 37% (45% among films), against a bar of 15% and 90% for predicting no change", "least_change_taken_as_resolved": "57%"}, "Tauc gap": {"bar": "missed, with an error in a change of 23%, against a bar of 9% and 39% for predicting no change", "least_change_taken_as_resolved": "26%"}, "mean bond length": {"bar": "missed, with an error in a change of 2.7% among films, against a bar of 2% and 22% for predicting no change", "least_change_taken_as_resolved": "4%"}, "mean coordination number": {"bar": "missed, with an error in a change of 13% (15% among films), against a bar of 10% and 69% for predicting no change", "least_change_taken_as_resolved": "17%"}}}, "atoms_in_the_cell": {"B": 10, "O": 65, "Si": 21, "Zr": 4}, "density_g_per_cm3": 2.517, "youngs_modulus_gpa": 48.212, "mean_coordination": 3.771, "mean_bond_length_angstrom": 1.623, "formation_energy_ev_per_atom": -2.906, "static_dielectric_constant": 4.894, "refractive_index": 1.553, "tauc_gap_ev": 6.228, "bulk_modulus_gpa": 26.741, "shear_modulus_gpa": 20.096, "electronic_dielectric_constant": 2.378, "hse06_gap_between_levels_at_gamma_ev": 6.305, "failures": [], "structure_from_the_learned_potential": {"cubic_cell_side_angstrom": 11.201, "positions_angstrom": {"B": [[1.21, 2.119, 0.314], [4.615, 4.089, 10.863], [11.111, 2.399, 7.293], [6.274, 6.972, 2.836], [6.459, 6.457, 5.218], [1.321, 8.733, 4.222], [2.22, 4.675, 9.833], [5.5, 10.654, 2.632], [1.623, 10.63, 8.767], [9.059, 10.096, 0.522]], "O": [[1.8, 2.06, 10.272], [7.168, 5.773, 10.74], [3.636, 0.984, 5.62], [7.674, 4.747, 1.873], [4.89, 4.069, 0.989], [2.739, 5.455, 1.722], [0.99, 7.592, 3.827], [10.272, 2.693, 8.33], [1.097, 7.724, 0.125], [7.083, 5.244, 5.295], [9.307, 6.717, 0.519], [11.023, 7.866, 8.696], [11.174, 3.332, 6.288], [5.207, 2.614, 3.831], [9.543, 7.152, 4.465], [0.772, 10.601, 9.813], [8.25, 8.961, 6.14], [1.273, 9.919, 7.615], [9.482, 4.533, 4.316], [8.47, 0.395, 6.495], [6.435, 0.103, 10.275], [6.161, 0.875, 5.537], [0.083, 5.414, 1.746], [1.243, 1.852, 4.569], [5.058, 6.32, 2.636], [1.241, 5.182, 10.677], [5.23, 10.647, 1.282], [2.049, 4.621, 8.499], [6.635, 7.237, 4.106], [9.797, 10.067, 8.036], [6.625, 5.69, 8.268], [5.562, 3.9, 9.91], [8.065, 3.708, 9.214], [4.221, 1.301, 10.737], [8.36, 9.573, 10.679], [4.378, 4.858, 7.295], [3.605, 2.507, 8.362], [1.089, 4.623, 4.293], [0.401, 1.091, 0.702], [8.49, 10.792, 1.541], [6.35, 1.794, 1.134], [4.443, 7.158, 8.598], [5.955, 8.645, 10.173], [5.619, 6.911, 6.195], [7.08, 7.278, 1.776], [1.692, 9.897, 4.575], [1.815, 10.113, 0.957], [1.386, 3.172, 1.157], [2.559, 3.5, 6.131], [8.2, 0.87, 3.854], [10.177, 5.215, 9.299], [10.803, 8.786, 6.038], [7.202, 9.936, 8.282], [6.634, 10.075, 3.156], [9.037, 4.738, 6.982], [0.688, 1.283, 7.224], [3.315, 4.231, 10.49], [3.322, 8.799, 10.391], [4.493, 6.631, 11.198], [2.8, 0.117, 8.747], [4.629, 0.087, 3.452], [9.262, 9.673, 3.859], [3.228, 8.033, 1.731], [7.948, 2.823, 5.565], [10.41, 9.916, 0.538]], "Si": [[0.533, 10.756, 0.21], [8.394, 10.16, 7.238], [4.881, 1.213, 4.609], [7.874, 6.099, 0.949], [2.343, 8.648, 0.505], [3.898, 6.562, 1.528], [5.545, 0.684, 0.272], [7.711, 1.263, 5.369], [1.212, 3.346, 5.232], [9.438, 4.102, 8.421], [1.41, 4.789, 1.115], [3.147, 1.509, 9.542], [6.979, 9.848, 9.873], [11.012, 9.073, 7.647], [9.442, 8.598, 5.089], [8.445, 4.366, 5.527], [8.171, 10.614, 3.115], [6.891, 4.746, 9.548], [3.17, 3.851, 7.558], [5.256, 6.173, 7.586], [4.58, 7.821, 10.072]], "Zr": [[1.806, 0.411, 5.773], [6.195, 3.392, 2.24], [10.8, 6.747, 10.381], [10.843, 5.817, 3.667]]}}, "structure_relaxed_by_dft": {"cubic_cell_side_angstrom": 11.153, "positions_angstrom": {"B": [[1.214, 2.122, 0.244], [4.591, 4.065, 10.811], [11.086, 2.378, 7.215], [6.205, 6.948, 2.851], [6.434, 6.456, 5.236], [1.33, 8.589, 4.158], [2.216, 4.681, 9.7], [5.471, 10.637, 2.637], [1.651, 10.541, 8.721], [9.039, 10.045, 0.54]], "O": [[1.805, 2.066, 10.156], [7.195, 5.761, 10.679], [3.594, 0.983, 5.635], [7.586, 4.801, 1.907], [4.763, 4.043, 1.005], [2.677, 5.466, 1.726], [0.974, 7.459, 3.747], [10.318, 2.73, 8.291], [1.1, 7.715, 0.239], [7.06, 5.245, 5.341], [9.233, 6.811, 0.641], [11.021, 7.787, 8.719], [11.106, 3.262, 6.16], [5.148, 2.657, 3.875], [9.467, 7.108, 4.376], [0.807, 10.519, 9.772], [8.212, 8.863, 6.133], [1.29, 9.814, 7.578], [9.395, 4.488, 4.278], [8.459, 0.356, 6.463], [6.446, 0.132, 10.261], [6.13, 0.895, 5.546], [0.011, 5.381, 1.581], [1.242, 1.764, 4.474], [5.007, 6.234, 2.692], [1.278, 5.212, 10.573], [5.192, 10.627, 1.284], [1.984, 4.571, 8.375], [6.609, 7.212, 4.105], [9.773, 9.964, 8.006], [6.582, 5.645, 8.244], [5.609, 3.829, 9.942], [8.052, 3.66, 9.143], [4.214, 1.323, 10.653], [8.336, 9.516, 10.653], [4.335, 4.85, 7.222], [3.588, 2.49, 8.237], [1.017, 4.516, 4.097], [0.39, 1.11, 0.643], [8.476, 10.754, 1.557], [6.284, 1.831, 1.179], [4.406, 7.112, 8.601], [5.928, 8.621, 10.159], [5.586, 6.925, 6.2], [6.93, 7.302, 1.75], [1.71, 9.747, 4.52], [1.836, 10.119, 0.996], [1.421, 3.172, 1.087], [2.526, 3.509, 5.992], [8.158, 0.91, 3.856], [10.092, 5.211, 9.377], [10.767, 8.654, 6.021], [7.171, 9.894, 8.261], [6.607, 10.056, 3.165], [9.085, 4.781, 6.972], [0.693, 1.241, 7.15], [3.351, 4.275, 10.302], [3.303, 8.765, 10.388], [4.496, 6.606, 0.049], [2.822, 0.087, 8.682], [4.603, 0.13, 3.455], [9.241, 9.665, 3.889], [3.259, 8.03, 1.793], [7.931, 2.823, 5.655], [10.391, 9.863, 0.55]], "Si": [[0.55, 10.714, 0.208], [8.366, 10.079, 7.216], [4.842, 1.237, 4.631], [7.798, 6.145, 0.969], [2.356, 8.643, 0.574], [3.873, 6.532, 1.566], [5.518, 0.717, 0.278], [7.686, 1.274, 5.385], [1.184, 3.278, 5.093], [9.444, 4.109, 8.414], [1.4, 4.779, 1.049], [3.152, 1.503, 9.438], [6.958, 9.817, 9.854], [10.988, 8.961, 7.634], [9.401, 8.529, 5.067], [8.421, 4.365, 5.553], [8.145, 10.596, 3.127], [6.893, 4.703, 9.518], [3.127, 3.827, 7.435], [5.216, 6.147, 7.571], [4.561, 7.79, 10.067]], "Zr": [[1.781, 0.332, 5.703], [6.104, 3.443, 2.269], [10.751, 6.733, 10.457], [10.72, 5.752, 3.536]]}}, "run_times": ["melt and quench on the learned potential PET-MAD-S 1.6 (with VASP's single points, to correct its pressure), 6 runs (98 to 103 atoms): 5,647 to 9,747 s each on 4 vCPUs (AMD EPYC).", "r²SCAN+rVV10 relaxation in VASP, 6 runs (98 to 103 atoms): 274 to 581 s each on 16 vCPUs (AMD EPYC, Intel Xeon).", "r²SCAN response to a field in VASP, 4 runs (98 to 103 atoms): 1,248 to 1,847 s each on 16 vCPUs (AMD EPYC, Intel Xeon).", "r²SCAN response to a field in VASP (again, by damped steps, as the Born charges had missed their sum rule) (103 atoms): 1,932 s on 16 vCPUs (AMD EPYC).", "r²SCAN+rVV10 force constants in VASP, 4 runs (98 to 103 atoms): 442 to 914 s each on 16 vCPUs (AMD EPYC, Intel Xeon).", "r²SCAN+rVV10 elastic constants in VASP, 6 runs (98 to 103 atoms): 762 to 1,129 s each on 16 vCPUs (AMD EPYC, Intel Xeon).", "HSE06 levels in VASP, 4 runs (98 to 103 atoms): 170 to 363 s each on 16 vCPUs (AMD EPYC, Intel Xeon).", "r²SCAN optical spectrum in VASP, 4 runs (98 to 103 atoms): 563 to 616 s each on 16 vCPUs (AMD EPYC, Intel Xeon)."]}